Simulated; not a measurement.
{"fragment": "Zn(C2H5)(acac)", "formula": "ZnC7H12O2", "abbreviations": {"acac": "acetylacetonate, C5H7O2"}, "face": "Co(0001)", "about": "Part of a network of reactions for the thermal atomic layer deposition of Co on itself. The slab was cut from the crystal at rev-vdW-DF2's lattice (a = 2.478, c = 4.003 Å), and is 6.0 Å thick, with its lowest 50% of atoms held. It's a magnet in rev-vdW-DF2, with up to 1.7 μB on an atom, and the learned potentials that proposed its structures take no spin. In rev-vdW-DF2's tests of this slab with Cl, CO and an adatom, a finer k-mesh than the energies' moved an energy of adsorption by up to 0.02 eV (1.2%), a wider cell (where the site was the same) by 0.01 eV (0.7%), and more held layers by 0.02 eV (0.9%), where the percentages are of those energies' mean size. r²SCAN+rVV10 makes the clean slab a stronger magnet than rev-vdW-DF2 does (1.80 μB an atom against 1.67), and can stand apart on it: counted from CH₄ and H₂, it puts a C atom 0.67 eV higher, against at most 0.13 on the pure metals without spin.", "method": "Plane-wave PAW DFT. rev-vdW-DF2 made the structures and vibrations, from starts that learned potentials proposed, and r²SCAN+rVV10, optB88-vdW and RPBE are single points on those structures. optB88-vdW is close kin to rev-vdW-DF2, so their agreement shows little, and RPBE has no dispersion, so it binds large fragments too weakly. A star marks what is adsorbed. Each fragment is alone in its cell on a clean face, where a film that grows is crowded and rough. Energies are electronic, with no zero-point energy unless they say so. The slab is Co100, with its lowest 50 atoms held, in a cell of 1.33 nm² by 25 Å, with a dipole correction. Its k-mesh is 2×2 shifted for structures and 2×2 shifted for energies, which are extrapolated from a Gaussian smearing of 0.2 eV. Each energy had a search for lower electronic states. rev-vdW-DF2's also tested for a magnet, and the other methods have spin only where it found one. Free molecules and solids were relaxed in rev-vdW-DF2 too, in cells and meshes of their own, and each method has one cutoff for them and the slab. Atoms count as bonded within 1.22 times the sum of their covalent radii plus 0.1 Å, and hollows of different stacking aren't told apart. Wavenumbers are with the slab held still, so by the reduced mass the stretch of a bond to one of its atoms is too low, by up to about half where that atom is much the lighter.", "search": "The learned potential PET-MAD relaxed 112 starts, which were made by docking it at random sites. It then tried 96 changes to the lowest. Another learned potential relaxed 144 more starts. DFT relaxed 4 of the proposed structures.", "known_errors": ["Against 9 binding energies of H, O and small molecules on Ru, Rh and Ir, derived from measurements, the mean absolute error was 0.33 eV (29% of the mean size) in rev-vdW-DF2, 0.49 (43%) in r²SCAN+rVV10, 0.33 (29%) in optB88-vdW and 0.29 (25%) in RPBE. In rev-vdW-DF2, all of them were too strong. RPBE's error is mostly that of NH₃ and two alkanes, which it binds too weakly or not at all. In rev-vdW-DF2, 7 differences between them of over 0.2 eV (0.61 on average) were 25% off, and 100% had the right sign. So rev-vdW-DF2 missed our pass mark (0.2 eV and 25%, with differences under 50% off and 85% right in sign). Trends between faces are barely tested. No measured case had a halogen, a precursor or a large ligand, or was on Mo or a compound.", "In all 26 whole reactions that were checked against tabulated enthalpies (of metal halides, carbonyls and RuO₄), all four methods put the way from the gaseous precursor to the film too far uphill, by a mean 1.6 to 1.9 eV a molecule (47% to 57% of the mean size). Their spread doesn't show this error, and how it's shared among the steps is unknown.", "A random 75 early fragments were searched again, about three times as hard and from another seed. In rev-vdW-DF2 that found a state over 0.1 eV lower (3% of a mean formation energy) in 6 of them, by at most 0.8 eV. The larger ones among them had had about 50 to 65 starts on PET-MAD, where later ones have 112."], "first_starts_that_became_something_else_on_PET-MAD": {"Zn(C2H5)* + acac*": 17, "Zn(CH3C(O)CC(CH3)O)(C2H5)* + H*": 6, "Zn(CH3C(O)CHC(CH2)O)(C2H5)* + H*": 5, "Zn(acac)* + C2H5*": 5, "others": 7}, "adsorption_energy_eV": {"reaction": "Zn(C2H5)(acac)(g) → Zn(C2H5)(acac)*", "rev-vdW-DF2": -1.73, "r²SCAN+rVV10": -1.89, "optB88-vdW": -1.67, "RPBE": 0.71, "range": "2.60 eV, 173% of their mean size (0.22 eV without RPBE)", "signs": "differ, but only by RPBE's"}, "formation_energy_eV": {"reaction": "Zn(solid) + 7 CH4(g) + 2 H2O(g) → Zn(C2H5)(acac)* + 10 H2(g)", "rev-vdW-DF2": 5.24, "r²SCAN+rVV10": 5.98, "optB88-vdW": 5.11, "RPBE": 8.5, "range": "3.39 eV, 55% of their mean size (0.87 eV without RPBE)", "signs": "agree"}, "desorption": {"about": "Whole, by detailed balance with an ideal gas, assuming that every collision sticks with no barrier, on 15 sites a nm². It may react sooner. The adsorbate's atoms vibrate harmonically on a rigid slab, with imaginary modes and those under 50 cm⁻¹ raised to that, which understates the entropy of what is loosely bound.", "°C": [200, 300, 400], "rev-vdW-DF2_zero_point_change_on_adsorbing_eV": -0.1, "free_energy_of_adsorption_at_10_Pa_eV": {"rev-vdW-DF2": [-0.31, -0.01, 0.29], "r²SCAN+rVV10": [-0.48, -0.17, 0.13], "optB88-vdW": [-0.26, 0.04, 0.35]}, "log10_rate_constant_per_s": {"rev-vdW-DF2": [0.4, 3.7, 5.9], "r²SCAN+rVV10": [-1.4, 2.2, 4.6], "optB88-vdW": [1.0, 4.1, 6.3], "range": [2.4, 1.9, 1.7]}, "unbound_at_this_structure_or_too_weakly_bound_for_a_rate_in": ["RPBE"]}, "in_rev-vdW-DF2": {"bonded": "Zn to 3 Co; C to 1 Co (×2); O to 1 Co; C to 3 Co; H to 1 Co; O to 2 Co", "bonds_to_the_slab_Å": {"Zn1–Co(s)": [2.51, 2.54, 2.62], "C13–Co(s)": [2.08], "O14–Co(s)": [1.98], "C15–Co(s)": [2.17, 2.24, 2.27], "H16–Co(s)": [1.8], "C17–Co(s)": [1.99], "O22–Co(s)": [2.01, 2.22]}, "own_bonds_Å": {"Zn1–C2": 1.98, "C2–C5": 1.53, "C9–C13": 1.51, "C13–O14": 1.35, "C13–C15": 1.47, "C15–H16": 1.15, "C15–C17": 1.47, "C17–C18": 1.5, "C17–O22": 1.36}, "bader_charge_e": -0.86, "bader_charges_e": {"Zn1": 0.56, "C2": -0.25, "C5": 0.04, "C9": 0.03, "C13": 0.53, "O14": -1.08, "C15": -0.24, "C17": 0.47, "C18": 0.03, "O22": -1.06}, "work_function_eV": {"clean": 5.22, "with_it": 4.51}, "d_band_centre_of_the_bonded_atoms_when_clean_eV": -1.39, "moment_of_the_cell_μB": {"clean": 165.6, "with_it": 163.91}, "largest_move_of_a_slab_atom_Å": 0.14, "wavenumbers_cm-1": "43 48 57 68 77 96 107 114 133 142 161 186 192 219 225 237 251 284 318 332 411 446 494 505 541 554 602 740 840 890 921 934 954 975 988 992 1062 1114 1133 1171 1185 1206 1254 1284 1341 1352 1360 1400 1401 1410 1420 1434 1439 1444 2407 2909 2911 2920 2939 2960 2970 2993 2997 3003 3039 3054", "structure_Å": "Zn1 0.00 0.00 2.11; C2 0.01 -0.70 3.96; H3 -0.96 -0.44 4.40; H4 0.79 -0.14 4.50; C5 0.27 -2.21 3.99; H6 -0.50 -2.77 3.43; H7 0.27 -2.60 5.02; H8 1.24 -2.47 3.54; C9 -0.76 4.40 3.06; H10 0.33 4.57 3.01; H11 -1.26 5.35 2.85; H12 -1.01 4.08 4.09; C13 -1.13 3.31 2.08; O14 -0.22 2.32 2.01; C15 -2.50 2.95 1.70; H16 -2.64 1.81 1.75; C17 -3.78 3.63 1.99; C18 -4.02 4.69 3.02; H19 -3.97 4.25 4.03; H20 -5.02 5.12 2.87; H21 -3.28 5.50 2.97; O22 -4.89 2.95 1.60; Co(s) -1.26 -0.46 -0.04; Co(s) 1.25 -0.45 -0.02; Co(s) 0.02 1.72 0.14; Co(s) -1.25 3.87 0.08; Co(s) -2.49 1.66 -0.04; Co(s) -3.68 3.94 0.02; Co(s) -4.99 1.66 0.06"}, "doubts": ["Some of these results are doubtful; see the notes after them."], "notes_on_the_results": {"doubts": ["In DFT 3 of its 4 starts didn't stay whole, and the lowest of those became Zn(C2H5)* + acac*, so this minimum may be a high and short-lived one, whose energy is no guide to how strongly the face binds it."]}, "run_times": ["a search for a fragment's poses with the learned potential PET-MAD (122 atoms): 2,254 s on 16 vCPUs (Intel Xeon).", "relaxations with a learned potential, and not DFT (122 atoms): 37 s on one shared H100.", "rev-vdW-DF2 relaxation of a slab, 5 runs (100 to 122 atoms): 225 to 1,690 s each on 16 vCPUs (AMD EPYC).", "rev-vdW-DF2 single point on a slab, with a search for lower electronic states, 3 runs (100 to 122 atoms): 394 to 685 s each on 16 vCPUs (AMD EPYC, Intel Xeon).", "r²SCAN+rVV10 single point on a slab, with a search for lower electronic states, 2 runs (100 to 122 atoms): 831 to 836 s each on 16 vCPUs (AMD EPYC, Intel Xeon).", "optB88-vdW single point on a slab, with a search for lower electronic states, 2 runs (100 to 122 atoms): 289 to 585 s each on 16 vCPUs (AMD EPYC, Intel Xeon).", "RPBE single point on a slab, with a search for lower electronic states, 2 runs (100 to 122 atoms): 297 to 330 s each on 16 vCPUs (AMD EPYC).", "rev-vdW-DF2 force constants of an adsorbate by finite differences in the DFT code, 4 runs (122 atoms): 1,926 to 4,748 s each on 16 vCPUs (AMD EPYC, Intel Xeon)."]}